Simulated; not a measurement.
{"formula": "V3GeN", "space_group": "Cmcm", "property": "shifts of the vibrations at Γ with pressure", "method": {"name": "harmonic modes at Γ, from force constants by perturbation theory in r²SCAN, in cells with 2% less and more volume, with the shape and atoms relaxed", "program": "The DFT code, with our own scripts for the modes and their slopes", "known_error": "In our only test on a metal, Sb, the slope was nearly twice the measured one, while in 14 insulators without moments, half of 62 measured slopes, all under 10 cm⁻¹ per GPa, were met within 0.4."}, "notes": ["A Grüneisen parameter is −d ln ν/d ln V, and a slope is that times the frequency over the bulk modulus, both at zero pressure and 0 K.", "In our tests, two codes' Grüneisen parameters differed by up to 0.15 for lines above 170 cm⁻¹, and mostly by up to 0.4 for those from 90 to 150, and none under 90 was compared. For a line near 90 cm⁻¹ that pressure softens fast, they were −5.9 and −4.4.", "In our tests on 20 non-magnetic metals in r²SCAN, 1.5 times the k-points along each axis changed the highest line's Grüneisen parameter by 3% or less in 18, and by 10 and 14% in the other two.", "The k-points can move a metal's low modes far: in our tests a denser mesh raised one by half in one metal, and made a large imaginary one real in another.", "Wavevectors q are in the reciprocal axes of the conventional cell."], "caution": "Some of these results are doubtful; see the notes after them.", "structure": {"cell": {"a": 3.031, "b": 10.037, "c": 7.709}, "sites": [["V", "4c", 0, 0.0359, 0.25], ["V", "8f", 0, 0.3734, 0.0459], ["Ge", "4c", 0, 0.7421, 0.25], ["N", "4a", 0, 0, 0]], "relaxed_in": "r²SCAN", "starting_structure": "a calculated one from the Materials Project"}, "values": {"highest_mode_slope_cm-1_per_GPa": 2.4, "highest_mode_gruneisen_parameter": 0.74, "least_gruneisen_parameter_of_modes_from_50_cm-1": null, "modes": [{"frequency_cm-1": 130, "symmetry": "B1u", "allowed_in": "infrared", "gruneisen_parameter": 0.4, "slope_cm-1_per_GPa": 0.2, "kinetic_energy_and_motion": "V 83%"}, {"frequency_cm-1": 140, "symmetry": "Ag", "allowed_in": "Raman", "gruneisen_parameter": -1.2, "slope_cm-1_per_GPa": -0.8, "kinetic_energy_and_motion": "V 54%, Ge 46%"}, {"frequency_cm-1": 152, "symmetry": "B1g", "allowed_in": "Raman", "gruneisen_parameter": 1.4, "slope_cm-1_per_GPa": 1.0, "kinetic_energy_and_motion": "Ge 69%, V 31%"}, {"frequency_cm-1": 168, "symmetry": "B3g", "allowed_in": "Raman", "gruneisen_parameter": 2.2, "slope_cm-1_per_GPa": 1.8, "kinetic_energy_and_motion": "V 52%, Ge 48%"}, {"frequency_cm-1": 181, "symmetry": "Au", "allowed_in": "neither Raman nor infrared", "gruneisen_parameter": 1.39, "slope_cm-1_per_GPa": 1.2, "kinetic_energy_and_motion": "V 87%"}, {"frequency_cm-1": 186, "symmetry": "B1u", "allowed_in": "infrared", "gruneisen_parameter": 1.29, "slope_cm-1_per_GPa": 1.2, "kinetic_energy_and_motion": "V 73%, N 17%"}, {"frequency_cm-1": 189, "symmetry": "B2u", "allowed_in": "infrared", "gruneisen_parameter": null, "slope_cm-1_per_GPa": null, "kinetic_energy_and_motion": "V 96%"}, {"frequency_cm-1": 204, "symmetry": "B3g", "allowed_in": "Raman", "gruneisen_parameter": 2.02, "slope_cm-1_per_GPa": 2.0, "kinetic_energy_and_motion": "V 89%"}, {"frequency_cm-1": 214, "symmetry": "Ag", "allowed_in": "Raman", "gruneisen_parameter": 1.77, "slope_cm-1_per_GPa": 1.8, "kinetic_energy_and_motion": "V 80%, Ge 20%"}, {"frequency_cm-1": 215, "symmetry": "B1g", "allowed_in": "Raman", "gruneisen_parameter": 1.89, "slope_cm-1_per_GPa": 2.0, "kinetic_energy_and_motion": "V 100%"}, {"frequency_cm-1": 216, "symmetry": "B2u", "allowed_in": "infrared", "gruneisen_parameter": 1.8, "slope_cm-1_per_GPa": 1.9, "kinetic_energy_and_motion": "V 89%"}, {"frequency_cm-1": 216, "symmetry": "B3u", "allowed_in": "infrared", "gruneisen_parameter": 2.54, "slope_cm-1_per_GPa": 2.7, "kinetic_energy_and_motion": "Ge 52%, V 47%"}, {"frequency_cm-1": 227, "symmetry": "B2g", "allowed_in": "Raman", "gruneisen_parameter": 2.2, "slope_cm-1_per_GPa": 2.4, "kinetic_energy_and_motion": "V 100%"}, {"frequency_cm-1": 235, "symmetry": "B3u", "allowed_in": "infrared", "gruneisen_parameter": 1.59, "slope_cm-1_per_GPa": 1.8, "kinetic_energy_and_motion": "V 78%, Ge 17%"}, {"frequency_cm-1": 239, "symmetry": "B1g", "allowed_in": "Raman", "gruneisen_parameter": 2.81, "slope_cm-1_per_GPa": 3.3, "kinetic_energy_and_motion": "V 69%, Ge 31%"}, {"frequency_cm-1": 265, "symmetry": "B2u", "allowed_in": "infrared", "gruneisen_parameter": 2.13, "slope_cm-1_per_GPa": 2.7, "kinetic_energy_and_motion": "Ge 58%, V 40%"}, {"frequency_cm-1": 269, "symmetry": "Ag", "allowed_in": "Raman", "gruneisen_parameter": 1.88, "slope_cm-1_per_GPa": 2.5, "kinetic_energy_and_motion": "V 80%, Ge 20%"}, {"frequency_cm-1": 285, "symmetry": "B3g", "allowed_in": "Raman", "gruneisen_parameter": 1.98, "slope_cm-1_per_GPa": 2.7, "kinetic_energy_and_motion": "V 62%, Ge 38%"}, {"frequency_cm-1": 302, "symmetry": "B1u", "allowed_in": "infrared", "gruneisen_parameter": 2.17, "slope_cm-1_per_GPa": 3.2, "kinetic_energy_and_motion": "Ge 52%, V 47%"}, {"frequency_cm-1": 320, "symmetry": "Ag", "allowed_in": "Raman", "gruneisen_parameter": 1.72, "slope_cm-1_per_GPa": 2.7, "kinetic_energy_and_motion": "V 87%"}, {"frequency_cm-1": 369, "symmetry": "B3g", "allowed_in": "Raman", "gruneisen_parameter": 1.11, "slope_cm-1_per_GPa": 2.0, "kinetic_energy_and_motion": "V 96%"}, {"frequency_cm-1": 566, "symmetry": "B3u", "allowed_in": "infrared", "gruneisen_parameter": 1.14, "slope_cm-1_per_GPa": 3.1, "kinetic_energy_and_motion": "N 89%; stretches V–N"}, {"frequency_cm-1": 576, "symmetry": "Au", "allowed_in": "neither Raman nor infrared", "gruneisen_parameter": 1.22, "slope_cm-1_per_GPa": 3.4, "kinetic_energy_and_motion": "N 87%; stretches V–N"}, {"frequency_cm-1": 592, "symmetry": "B1u", "allowed_in": "infrared", "gruneisen_parameter": 1.34, "slope_cm-1_per_GPa": 3.9, "kinetic_energy_and_motion": "N 89%; stretches V–N"}, {"frequency_cm-1": 593, "symmetry": "B2u", "allowed_in": "infrared", "gruneisen_parameter": 1.32, "slope_cm-1_per_GPa": 3.8, "kinetic_energy_and_motion": "N 91%; stretches V–N"}, {"frequency_cm-1": 639, "symmetry": "B2u", "allowed_in": "infrared", "gruneisen_parameter": 0.78, "slope_cm-1_per_GPa": 2.4, "kinetic_energy_and_motion": "N 98%; stretches V–N"}, {"frequency_cm-1": 667, "symmetry": "B1u", "allowed_in": "infrared", "gruneisen_parameter": 0.74, "slope_cm-1_per_GPa": 2.4, "kinetic_energy_and_motion": "N 77%, V 23%; stretches V–N"}], "bulk_modulus_GPa": 206, "percent_change_of_axes_for_1_percent_of_volume": {"a": 0.28, "b": 0.55, "c": 0.17}}, "ground_state": {"method": "r²SCAN", "program": "dft", "energy_above_hull_meV_per_atom": 15, "magnetic_order": "none"}, "notes_on_the_results": {"notes": ["The line at 189 cm⁻¹ moves too unevenly on the two sides to have a single slope. Squeezing and stretching give Grüneisen parameters of 1.32 and 0.28. Any other figure for such a line is the mean of the two sides', and counts as no value.", "If it's really a metal, free electrons largely hide the infrared lines.", "Its harmonic spectrum, by frozen waves, has a mode of 88i cm⁻¹ at q = (1/2, 1/2, 0), so the crystal may distort at 0 K, and all of this is for the undistorted structure."]}, "run_times": {"this_property": ["r²SCAN relaxation in a fixed cell, 6 runs (10 atoms, 800 k-points): from 11 s (1 step) to 44 s (5 steps) on 16 vCPUs (AMD EPYC), summing to 2.3 min.", "r²SCAN DFPT Γ-point phonons with their ground state, 3 runs (10 atoms, 800 k-points): 17 to 20 min each on 16 vCPUs (AMD EPYC), summing to 55 min.", "Together these used 15 vCPU-hours."]}}